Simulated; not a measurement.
{"formula": "Tl2VI4Cl2", "space_group": "C2/m", "property": "magnetic ground state among collinear orders", "method": {"name": "r²SCAN+U+rVV10 (U = 1 eV on V)", "program": "dft", "known_error": "On oxides and halides with a U in our tests, it told rightly whether a magnet has a net moment or is an antiferromagnet in 158 of 184, missed measured ordered moments by 0.3 μB on average, and gave an order to 10 of 11 that really have none. Its competing phases and elements may have used any of our builds. Put on one zero, their energies agreed within 0.13 meV per atom in nine of ten, but about one magnetic run in fifty ended in another state."}, "notes": ["The moments are spins alone, and a site's is that within a sphere whose radius is about 0.4 of its atom's shortest bond.", "The values with spin–orbit coupling rest on a further run, with no atom moved and the spins started along c. All the others leave it out.", "In our tests on five chlorides and bromides, the gap in r²SCAN with a U was up to 1.5 eV too narrow.", "A U can give moments to a compound with one d electron that really has none, as it does the metal SrVO₃, and VO₂, whose ions really pair."], "caution": "Some of these results are doubtful; see the notes after them.", "structure": {"cell": {"a": 12.131, "b": 7.983, "c": 6.081, "beta": 94.54}, "sites": [["Tl", "4i", 0.3608, 0, 0.2226], ["V", "2a", 0, 0, 0], ["I", "8j", 0.1172, 0.2479, 0.2398], ["Cl", "4i", 0.1264, 0, 0.7583]], "relaxed_in": "r²SCAN+U+rVV10 (U = 1 eV on V)", "starting_structure": "a calculated one from the Alexandria database"}, "values": {"magnetic_order": "ferromagnetic", "kind_of_order_is_decided_in_this_method": false, "net_moment_μB_per_formula_unit": 1.0, "magnetisation_T": 0.04, "site_moments_μB": {"V": 1.05, "Cl": -0.06}, "with_spin_orbit": {"sizes_of_spin_moments_μB": {"V": 1.06}, "net_spin_moment_μB_per_formula_unit": 1.02}, "without_it_on_the_same_k_points": {"sizes_of_spin_moments_μB": {"V": 1.05}, "net_spin_moment_μB_per_formula_unit": 1.0}, "list_of_orders": [{"order": "spins opposed in none of the V–V pairs at 6.08 Å and half at 7.26 Å", "energy_meV_per_magnetic_atom": -0.1}, {"order": "spins opposed in none of the V–V pairs at 6.08 Å and 3/4 at 7.26 Å", "energy_meV_per_magnetic_atom": 0.0}, {"order": "parallel spins", "energy_meV_per_magnetic_atom": 0}, {"order": "spins opposed in none of the V–V pairs at 6.08 Å and all at 7.26 Å", "energy_meV_per_magnetic_atom": 0.1}, {"order": "spins opposed in all of the V–V pairs at 6.08 Å and half at 7.26 Å", "energy_meV_per_magnetic_atom": 1.9}]}, "ground_state": {"method": "r²SCAN+U+rVV10", "program": "dft", "energy_above_hull_meV_per_atom": 102}, "notes_on_the_results": {"notes": ["By their coarse meshes of k-points, the list's energies can be several meV off.", "The crystal's strongest bonds, judged by their lengths, formed layers before its relaxation, and now form a three-dimensional network.", "The magnetic order is undecided, since the lowest states are too close to rank with confidence. One of them has opposed spins and no net moment, and the values are for another.", "No state is clearly lower than this one, of those found from eight collinear starts. The list's distances and energies, per V, are from rougher runs with fewer k-points, on the structure relaxed from parallel spins. With the full k-points, and relaxed only where that promised a gain, the best other state lies 0.1 meV per V lower. That is so slight that parallel spins are shown by convention. In the rougher runs, an opposed order at +2.4 meV per V has a gap in r²SCAN+U+rVV10 that is 0.09 eV wider than parallel spins'. The list leaves out further states, from +2.4 up.", "The electrons with a U may settle in several states, and this is the lowest that a search found in this cell."]}}